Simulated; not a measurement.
{"series": "The size of S on a site of Co in metals", "what_changes": "the host", "about": "These values are gathered from the members' own records, and the series may have further members that aren't given here. A pair of members is compared in the methods that have both. The methods disagree on it if two put it in opposite orders, each by more than any stated margin, and it's otherwise too close to tell if one is within that margin. Signs are counted likewise. A percentage is null where the mean size is within the margin. Agreement between methods doesn't show that they're right.", "quantities": [{"quantity": "the relaxation volume, in Å³", "methods_and_checks": ["Plane-wave PAW DFT, from supercells' stresses, with each method on its own lattice. On about 4×4×4 k-points the main method (PBEsol, or RPBE in Fe, Co and Ni) missed 63 measured volumes of solutes and vacancies in elemental metals by just over 25% of their mean size on average, with every clear sign right, which narrowly fails a mark that was set beforehand. It was worst in iron and for both vacancies that were checked, whose contractions came out about twice the measured ones. No compound was checked. The series' departures from straight lines depend on the k-mesh, and are unsure."], "members": [{"member": "B20 CoSi", "PBEsol": 9.0, "r²SCAN": 9.7, "RPBE": 9.8}, {"member": "fluorite-type CoSi2", "PBEsol": 8.8, "r²SCAN": 9.0, "RPBE": 9.6}], "agreement": {"margin": 0.7, "all methods": {"on_each_member's_sign": {"agree": 2, "disagree": 0}, "on_each_pair's_order": {"agree": 0, "disagree": 0, "too_close_to_tell": 1}}, "r²SCAN against PBEsol": {"on_each_member's_sign": {"agree": 2, "disagree": 0}, "on_each_pair's_order": {"agree": 0, "disagree": 0, "too_close_to_tell": 1}, "mean_difference": 0.45, "mean_absolute_difference_as_percent_of_the_mean_size": 5.1, "mean_absolute_difference_in_changes_between_members_as_percent_of_their_mean_size": null}, "RPBE against PBEsol": {"on_each_member's_sign": {"agree": 2, "disagree": 0}, "on_each_pair's_order": {"agree": 0, "disagree": 0, "too_close_to_tell": 1}, "mean_difference": 0.8, "mean_absolute_difference_as_percent_of_the_mean_size": 9.0, "mean_absolute_difference_in_changes_between_members_as_percent_of_their_mean_size": null}}}]}